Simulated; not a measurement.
{"formula": "Ba2CaTe3", "space_group": "P-3m1", "property": "dielectric response", "method": {"name": "r²SCAN perturbation theory for the field, and r²SCAN+rVV10 finite displacements for the vibrations, at 0 K", "program": "dft", "known_error": "In our tests against measurements, in r²SCAN, electronic permittivities of main-group and closed-shell compounds were typically 4% too high (65 crystals), and static ones under 20 were 4% off (85, mostly measured at room temperature)."}, "notes": ["The indices and the reflectance, at normal incidence, hold well below the gap and above the vibrations, and the polarisability is by Clausius and Mossotti's relation. A single permittivity is a mean over directions, and the single index and the reflectance follow from the mean electronic permittivity. The principal indices are listed lowest first, and the birefringence is their spread.", "Tensors have x along a and y in the plane of a and b, and a Born tensor is that of the atom at its site's listed position, with a row for each direction of the field. An element's sites are numbered in the structure's order.", "The listed frequencies are harmonic, at Γ and transverse, with each degenerate set given once. Stability away from Γ wasn't calculated.", "The values leave out spin–orbit coupling.", "The remaining notes are on the crystal's structure and ground state.", "The gap in r²SCAN+rVV10 is typically 20 to 30% too narrow, by our tests.", "With spin–orbit coupling a gap in r²SCAN+rVV10 is usually too narrow, so it needn't be nearer the real one than the gap without."], "structure": {"cell": {"a": 4.797, "c": 11.804}, "sites": [["Ba", "2d", "1/3", "2/3", 0.3227], ["Ca", "1a", 0, 0, 0], ["Te", "1b", 0, 0, 0.5], ["Te", "2d", "1/3", "2/3", 0.8551]], "relaxed_in": "r²SCAN+rVV10", "starting_structure": "a calculated one from the Open Quantum Materials Database"}, "values": {"static_permittivity": 11.4, "electronic_permittivity": 5.64, "ionic_permittivity": 5.72, "refractive_index": 2.37, "principal_refractive_indices": [2.37, 2.37, 2.384], "birefringence": 0.015, "reflectance_below_the_gap": 0.166, "electronic_polarisability_Å3_per_formula_unit": 34.1, "static_permittivity_tensor": [[11.3, 0, 0], [0, 11.3, 0], [0, 0, 11.4]], "electronic_permittivity_tensor": [[5.61, 0, 0], [0, 5.61, 0], [0, 0, 5.68]], "born_charges_e": [{"site": "Ba", "mean": 2.55, "tensor": [[2.48, 0, 0], [0, 2.48, 0], [0, 0, 2.7]]}, {"site": "Ca", "mean": 2.36, "tensor": [[2.5, 0, 0], [0, 2.5, 0], [0, 0, 2.1]]}, {"site": "Te1", "mean": -2.54, "tensor": [[-2.47, 0, 0], [0, -2.47, 0], [0, 0, -2.69]]}, {"site": "Te2", "mean": -2.46, "tensor": [[-2.49, 0, 0], [0, -2.49, 0], [0, 0, -2.4]]}], "infrared_active_frequencies_cm-1": [67, 87, 98, 111, 140, 189], "permittivity_that_each_adds": [0.1, 0.31, 1.89, 1.46, 1.83, 0.14], "other_optical_frequencies_cm-1": [58, 83, 95, 134], "highest_polar_longitudinal_frequency_cm-1": 200}, "ground_state": {"method": "r²SCAN+rVV10", "program": "dft", "energy_above_hull_meV_per_atom": 24, "magnetic_order": "none"}, "notes_on_the_results": {"notes": ["Of the 5.72 that the ions add to the mean permittivity, 1.89 comes from the vibration at 98 cm⁻¹ (kinetic energy 52% Te and 46% Ba), 1.83 from that at 140 cm⁻¹ (81% Ca and 18% Te) and 1.46 from that at 111 cm⁻¹ (58% Te and 36% Ba). The lowest vibration that adds 0.1 or more is at 87 cm⁻¹ (77% Te and 19% Ba), and adds 0.31. The polar vibrations' mean frequency, weighted by what each adds and taken over inverse squares, is 111 cm⁻¹.", "The lowest optical vibration's kinetic energy is 63% Ba and 37% Te, and the highest one's 85% Ca.", "The structure's symmetry forbids piezoelectricity."]}, "run_times": {"this_property": ["r²SCAN+rVV10 finite-difference Γ-point phonons with their ground state (6 atoms, 72 k-points): 22 s on 16 vCPUs (AMD EPYC).", "r²SCAN DFPT permittivity and Born charges with their ground state (6 atoms, 72 k-points, further k-points of its own for the field's response): 33 s on 4 vCPUs (Intel Xeon).", "Together these used 8.1 vCPU-minutes."]}}